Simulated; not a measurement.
{"material": "amorphous Sc₀.₇Ga₀.₃O₁.₅ on 4H-SiC", "family": "amorphous insulators on GaN and silicon carbide", "design": {"channel": "4H-SiC", "host": "Sc", "guest": "Ga", "share": 0.3, "nitrogen": 0}, "what": "one periodic stack of amorphous Sc₀.₇Ga₀.₃O₁.₅ and 4H-SiC(0001), with two interfaces", "formula": "Ga12Sc28C120H24O72Si120", "method": "Quenched from the melt with the learned potential PET-MAD, and partly relaxed in r²SCAN with the channel's inner planes held. The barriers use this stack's line-up, HSE06 edges for the channel, and dielectric-dependent PBE0 edges for the vibrating glass. The channel is two mirrored halves, whose backs are capped with hydrogen and face each other across a gap.", "check_against_measurements": {"summary": "Barriers for holes were compared with 18 photoemission values from three groups, mostly of simple oxides on GaN. A change of insulator within one group's values was 0.63 eV off, against 1.03 eV for predicting no change, but among the metal oxides alone it was hardly better than predicting no change. Barriers for electrons failed the same check (1.6 eV off, no better than no change), and oxynitrides, the interface's own dipole and the other properties are unchecked.", "properties": {"barrier for holes": {"bar": "missed, with an error in a change of 0.63 eV, where 0.5 was allowed and predicting no change gives 1.03", "least_change_taken_as_resolved": "0.65 eV"}}, "failed": {"barrier for electrons": "an error in a change of 1.63 eV, against a bar of 0.50 and 1.60 for predicting no change"}}, "known_limit": "Against 12 measured cases on GaN and SiC, ten of this method's conduction edges were within about 0.8 eV, as often high as low. MgO's was about 3 eV too low, and that of an oxide of Al and Ti 1.5 eV too high. So a change in the barrier for electrons between insulators was no better than predicting none.", "caveats": ["By our own rule, a cell is partly crystallised if its cations' strongest Bragg peak is over half a perfect crystal's. Glassy ones have 0.15 to 0.4 of it, and some lie between.", "The hybrid's gaps of these glasses can miss those of real films by about 2 eV either way. Silica's is 9.9 eV against a measured 8.9 (Afanas'ev and Stesmans, 2000), and MgO's barriers on GaN are 2.3 eV for holes and 0.1 for electrons, against a measured 1.2 and 2.8 (Supardan and colleagues, 2019)."], "quench_ps": 13.8, "partly_crystallised": false, "strongest_bragg_peak_of_the_cations": 0.375, "barriers_ev": {"electrons": 0.603, "holes": 1.966}, "r2scan_gap_at_one_k_point_ev": 2.844, "largest_force_left_ev_angstrom": 0.096, "structure_from_learned_potential": {"lattice_angstrom": [[9.228, 5.328, 0.0], [-9.228, 5.328, 0.0], [0.0, 0.0, 43.363]], "sites_fractional": [["Si", 0.0022, 0.5057, 0.6308], ["Si", 0.1687, 0.8407, 0.6324], ["Si", 0.0036, 0.0059, 0.6323], ["Si", 0.1697, 0.3404, 0.633], ["Si", 0.3363, 0.6733, 0.6327], ["Si", 0.3361, 0.1715, 0.6315], ["Si", 0.5033, 0.5085, 0.632], ["Si", 0.67, 0.842, 0.6332], ["Si", 0.4997, 0.0052, 0.6317], ["Si", 0.6699, 0.3388, 0.6322], ["Si", 0.8378, 0.6759, 0.6336], ["Si", 0.8336, 0.1753, 0.6324], ["C", 0.1701, 0.6739, 0.6179], ["C", 0.3344, 0.0045, 0.6171], ["C", 0.1693, 0.1723, 0.618], ["C", 0.3362, 0.5065, 0.6177], ["C", 0.5029, 0.8394, 0.6179], ["C", 0.503, 0.3402, 0.6179], ["C", 0.6704, 0.6746, 0.6184], ["C", 0.8361, 0.0074, 0.6185], ["C", 0.6669, 0.1715, 0.6175], ["C", 0.8342, 0.5067, 0.6179], ["C", 0.0024, 0.8387, 0.6176], ["C", 0.0016, 0.3375, 0.6174], ["Si", 0.1675, 0.6681, 0.5742], ["Si", 0.3332, 0.0004, 0.5738], ["Si", 0.1669, 0.1676, 0.5743], ["Si", 0.3337, 0.5011, 0.5742], ["Si", 0.5005, 0.8341, 0.5742], ["Si", 0.5005, 0.3346, 0.5741], ["Si", 0.6674, 0.6682, 0.5744], ["Si", 0.8336, 0.0012, 0.5744], ["Si", 0.6667, 0.1674, 0.5739], ["Si", 0.8331, 0.5013, 0.5742], ["Si", 0.0003, 0.8339, 0.5741], ["Si", 0.0002, 0.3335, 0.5741], ["C", 0.1667, 0.5, 0.5595], ["C", 0.3333, 0.8333, 0.5595], ["C", 0.1667, 1.0, 0.5595], ["C", 0.3333, 0.3333, 0.5595], ["C", 0.5, 0.6667, 0.5595], ["C", 0.5, 0.1667, 0.5595], ["C", 0.6667, 0.5, 0.5595], ["C", 0.8333, 0.8333, 0.5595], ["C", 0.6667, 1.0, 0.5595], ["C", 0.8333, 0.3333, 0.5595], ["C", 0.0, 0.6667, 0.5595], ["C", 0.0, 0.1667, 0.5595], ["Si", 0.1667, 0.5, 0.5158], ["Si", 0.3333, 0.8333, 0.5158], ["Si", 0.1667, 1.0, 0.5158], ["Si", 0.3333, 0.3333, 0.5158], ["Si", 0.5, 0.6667, 0.5158], ["Si", 0.5, 0.1667, 0.5158], ["Si", 0.6667, 0.5, 0.5158], ["Si", 0.8333, 0.8333, 0.5158], ["Si", 0.6667, 1.0, 0.5158], ["Si", 0.8333, 0.3333, 0.5158], ["Si", 0.0, 0.6667, 0.5158], ["Si", 0.0, 0.1667, 0.5158], ["C", 0.1667, 0.6667, 0.5013], ["C", 0.3333, 0.0, 0.5013], ["C", 0.1667, 0.1667, 0.5013], ["C", 0.3333, 0.5, 0.5013], ["C", 0.5, 0.8333, 0.5013], ["C", 0.5, 0.3333, 0.5013], ["C", 0.6667, 0.6667, 0.5013], ["C", 0.8333, 0.0, 0.5013], ["C", 0.6667, 0.1667, 0.5013], ["C", 0.8333, 0.5, 0.5013], ["C", 0.0, 0.8333, 0.5013], ["C", 0.0, 0.3333, 0.5013], ["Si", 0.1667, 0.6667, 0.4578], ["Si", 0.3333, 0.0, 0.4578], ["Si", 0.1667, 0.1667, 0.4578], ["Si", 0.3333, 0.5, 0.4578], ["Si", 0.5, 0.8333, 0.4578], ["Si", 0.5, 0.3333, 0.4578], ["Si", 0.6667, 0.6667, 0.4578], ["Si", 0.8333, 0.0, 0.4578], ["Si", 0.6667, 0.1667, 0.4578], ["Si", 0.8333, 0.5, 0.4578], ["Si", 0.0, 0.8333, 0.4578], ["Si", 0.0, 0.3333, 0.4578], ["C", 1.0, 0.5, 0.4434], ["C", 0.1667, 0.8333, 0.4434], ["C", 0.0, 0.0, 0.4434], ["C", 0.1667, 0.3333, 0.4434], ["C", 0.3333, 0.6667, 0.4434], ["C", 0.3333, 0.1667, 0.4434], ["C", 0.5, 0.5, 0.4434], ["C", 0.6667, 0.8333, 0.4434], ["C", 0.5, 1.0, 0.4434], ["C", 0.6667, 0.3333, 0.4434], ["C", 0.8333, 0.6667, 0.4434], ["C", 0.8333, 0.1667, 0.4434], ["Si", 1.0, 0.5, 0.3997], ["Si", 0.1667, 0.8333, 0.3997], ["Si", 0.0, 0.0, 0.3997], ["Si", 0.1667, 0.3333, 0.3997], ["Si", 0.3333, 0.6667, 0.3997], ["Si", 0.3333, 0.1667, 0.3997], ["Si", 0.5, 0.5, 0.3997], ["Si", 0.6667, 0.8333, 0.3997], ["Si", 0.5, 1.0, 0.3997], ["Si", 0.6667, 0.3333, 0.3997], ["Si", 0.8333, 0.6667, 0.3997], ["Si", 0.8333, 0.1667, 0.3997], ["C", 0.1667, 0.6667, 0.3852], ["C", 0.3333, 0.0, 0.3852], ["C", 0.1667, 0.1667, 0.3852], ["C", 0.3333, 0.5, 0.3852], ["C", 0.5, 0.8333, 0.3852], ["C", 0.5, 0.3333, 0.3852], ["C", 0.6667, 0.6667, 0.3852], ["C", 0.8333, 0.0, 0.3852], ["C", 0.6667, 0.1667, 0.3852], ["C", 0.8333, 0.5, 0.3852], ["C", 0.0, 0.8333, 0.3852], ["C", 0.0, 0.3333, 0.3852], ["H", 0.1667, 0.6667, 0.3605], ["H", 0.3333, 0.0, 0.3605], ["H", 0.1667, 0.1667, 0.3605], ["H", 0.3333, 0.5, 0.3605], ["H", 0.5, 0.8333, 0.3605], ["H", 0.5, 0.3333, 0.3605], ["H", 0.6667, 0.6667, 0.3605], ["H", 0.8333, 0.0, 0.3605], ["H", 0.6667, 0.1667, 0.3605], ["H", 0.8333, 0.5, 0.3605], ["H", 0.0, 0.8333, 0.3605], ["H", 0.0, 0.3333, 0.3605], ["Si", 0.9975, 0.4989, 0.0004], ["Si", 0.1642, 0.8292, 0.9993], ["Si", 1.0, 0.0013, 0.0011], ["Si", 0.1697, 0.3346, 0.0012], ["Si", 0.3308, 0.6627, 0.9994], ["Si", 0.3297, 0.1662, 0.0008], ["Si", 0.5045, 0.5022, 0.9996], ["Si", 0.6662, 0.8354, 0.9985], ["Si", 0.4985, 0.997, 0.9991], ["Si", 0.6634, 0.33, 0.0009], ["Si", 0.8325, 0.6679, 0.9999], ["Si", 0.8312, 0.1653, 0.9983], ["C", 0.1655, 0.6647, 0.0144], ["C", 0.3319, 0.9985, 0.0133], ["C", 0.1657, 0.1668, 0.0156], ["C", 0.3364, 0.5007, 0.0145], ["C", 0.4976, 0.8312, 0.0136], ["C", 0.4983, 0.3328, 0.0145], ["C", 0.6675, 0.6693, 0.0141], ["C", 0.8324, 0.0009, 0.0139], ["C", 0.6652, 0.1639, 0.0144], ["C", 0.8307, 0.4992, 0.0142], ["C", 0.0, 0.8331, 0.0144], ["C", 0.9988, 0.3318, 0.0135], ["Si", 0.1666, 0.6664, 0.058], ["Si", 0.3332, 0.9995, 0.0577], ["Si", 0.1665, 0.1667, 0.0586], ["Si", 0.3343, 0.5005, 0.0581], ["Si", 0.4996, 0.833, 0.0575], ["Si", 0.4996, 0.3334, 0.0581], ["Si", 0.6668, 0.6675, 0.0578], ["Si", 0.8328, 0.0003, 0.0577], ["Si", 0.6665, 0.1658, 0.0579], ["Si", 0.8329, 0.5, 0.058], ["Si", 1.0, 0.8332, 0.058], ["Si", 0.9993, 0.3326, 0.0578], ["C", 0.1667, 0.5, 0.0725], ["C", 0.3333, 0.8333, 0.0725], ["C", 0.1667, 1.0, 0.0725], ["C", 0.3333, 0.3333, 0.0725], ["C", 0.5, 0.6667, 0.0725], ["C", 0.5, 0.1667, 0.0725], ["C", 0.6667, 0.5, 0.0725], ["C", 0.8333, 0.8333, 0.0725], ["C", 0.6667, 1.0, 0.0725], ["C", 0.8333, 0.3333, 0.0725], ["C", 0.0, 0.6667, 0.0725], ["C", 0.0, 0.1667, 0.0725], ["Si", 0.1667, 0.5, 0.1161], ["Si", 0.3333, 0.8333, 0.1161], ["Si", 0.1667, 1.0, 0.1161], ["Si", 0.3333, 0.3333, 0.1161], ["Si", 0.5, 0.6667, 0.1161], ["Si", 0.5, 0.1667, 0.1161], ["Si", 0.6667, 0.5, 0.1161], ["Si", 0.8333, 0.8333, 0.1161], ["Si", 0.6667, 1.0, 0.1161], ["Si", 0.8333, 0.3333, 0.1161], ["Si", 0.0, 0.6667, 0.1161], ["Si", 0.0, 0.1667, 0.1161], ["C", 0.1667, 0.6667, 0.1307], ["C", 0.3333, 0.0, 0.1307], ["C", 0.1667, 0.1667, 0.1307], ["C", 0.3333, 0.5, 0.1307], ["C", 0.5, 0.8333, 0.1307], ["C", 0.5, 0.3333, 0.1307], ["C", 0.6667, 0.6667, 0.1307], ["C", 0.8333, 0.0, 0.1307], ["C", 0.6667, 0.1667, 0.1307], ["C", 0.8333, 0.5, 0.1307], ["C", 0.0, 0.8333, 0.1307], ["C", 0.0, 0.3333, 0.1307], ["Si", 0.1667, 0.6667, 0.1742], ["Si", 0.3333, 0.0, 0.1742], ["Si", 0.1667, 0.1667, 0.1742], ["Si", 0.3333, 0.5, 0.1742], ["Si", 0.5, 0.8333, 0.1742], ["Si", 0.5, 0.3333, 0.1742], ["Si", 0.6667, 0.6667, 0.1742], ["Si", 0.8333, 0.0, 0.1742], ["Si", 0.6667, 0.1667, 0.1742], ["Si", 0.8333, 0.5, 0.1742], ["Si", 0.0, 0.8333, 0.1742], ["Si", 0.0, 0.3333, 0.1742], ["C", 1.0, 0.5, 0.1886], ["C", 0.1667, 0.8333, 0.1886], ["C", 0.0, 0.0, 0.1886], ["C", 0.1667, 0.3333, 0.1886], ["C", 0.3333, 0.6667, 0.1886], ["C", 0.3333, 0.1667, 0.1886], ["C", 0.5, 0.5, 0.1886], ["C", 0.6667, 0.8333, 0.1886], ["C", 0.5, 1.0, 0.1886], ["C", 0.6667, 0.3333, 0.1886], ["C", 0.8333, 0.6667, 0.1886], ["C", 0.8333, 0.1667, 0.1886], ["Si", 1.0, 0.5, 0.2323], ["Si", 0.1667, 0.8333, 0.2323], ["Si", 0.0, 0.0, 0.2323], ["Si", 0.1667, 0.3333, 0.2323], ["Si", 0.3333, 0.6667, 0.2323], ["Si", 0.3333, 0.1667, 0.2323], ["Si", 0.5, 0.5, 0.2323], ["Si", 0.6667, 0.8333, 0.2323], ["Si", 0.5, 1.0, 0.2323], ["Si", 0.6667, 0.3333, 0.2323], ["Si", 0.8333, 0.6667, 0.2323], ["Si", 0.8333, 0.1667, 0.2323], ["C", 0.1667, 0.6667, 0.2468], ["C", 0.3333, 0.0, 0.2468], ["C", 0.1667, 0.1667, 0.2468], ["C", 0.3333, 0.5, 0.2468], ["C", 0.5, 0.8333, 0.2468], ["C", 0.5, 0.3333, 0.2468], ["C", 0.6667, 0.6667, 0.2468], ["C", 0.8333, 0.0, 0.2468], ["C", 0.6667, 0.1667, 0.2468], ["C", 0.8333, 0.5, 0.2468], ["C", 0.0, 0.8333, 0.2468], ["C", 0.0, 0.3333, 0.2468], ["H", 0.1667, 0.6667, 0.2715], ["H", 0.3333, 0.0, 0.2715], ["H", 0.1667, 0.1667, 0.2715], ["H", 0.3333, 0.5, 0.2715], ["H", 0.5, 0.8333, 0.2715], ["H", 0.5, 0.3333, 0.2715], ["H", 0.6667, 0.6667, 0.2715], ["H", 0.8333, 0.0, 0.2715], ["H", 0.6667, 0.1667, 0.2715], ["H", 0.8333, 0.5, 0.2715], ["H", 0.0, 0.8333, 0.2715], ["H", 0.0, 0.3333, 0.2715], ["O", 0.0026, 0.0038, 0.6701], ["Sc", 0.1536, 0.643, 0.9331], ["O", 0.1871, 0.3363, 0.9636], ["O", 0.4771, 0.5251, 0.8014], ["O", 0.7441, 0.592, 0.855], ["Sc", 0.9122, 0.0955, 0.8207], ["O", 0.0907, 0.2432, 0.8467], ["O", 0.1541, 0.8122, 0.9614], ["O", 0.6718, 0.8501, 0.6716], ["Sc", 0.1147, 0.4113, 0.8767], ["O", 0.8438, 0.7538, 0.906], ["O", 0.3621, 0.8904, 0.7259], ["Sc", 0.2146, 0.7371, 0.7567], ["O", 0.6956, 0.0545, 0.7225], ["Ga", 0.007, 0.5327, 0.7065], ["O", 0.6411, 0.8925, 0.8978], ["O", 0.8481, 0.3778, 0.7275], ["Ga", 0.0897, 0.5752, 0.8197], ["Ga", 0.6606, 0.989, 0.9367], ["O", 0.007, 0.1997, 0.7314], ["O", 0.1554, 0.5234, 0.7274], ["O", 0.1828, 0.3511, 0.7778], ["Sc", 0.5025, 0.4417, 0.7617], ["O", 0.7296, 0.9455, 0.7849], ["Ga", 0.3334, 0.0138, 0.6959], ["O", 0.9081, 0.7295, 0.7879], ["O", 0.3494, 0.1705, 0.6692], ["Sc", 0.0172, 0.8553, 0.9325], ["O", 0.6592, 0.503, 0.7257], ["Sc", 0.7078, 0.612, 0.8111], ["O", 0.0095, 0.6931, 0.7249], ["O", 0.2154, 0.0167, 0.8485], ["Sc", 0.3578, 0.5036, 0.9315], ["O", 0.0318, 0.5426, 0.7785], ["Sc", 0.4998, 0.3414, 0.6963], ["O", 0.5135, 0.1789, 0.7191], ["O", 0.9914, 0.4648, 0.9036], ["Sc", 0.74, 0.2863, 0.8175], ["O", 0.5886, 0.1263, 0.7847], ["O", 0.2816, 0.6049, 0.9021], ["O", 0.1713, 0.8585, 0.6707], ["Sc", 0.676, 0.6824, 0.7018], ["O", 0.6676, 0.3331, 0.6703], ["Ga", 0.0217, 0.8565, 0.6982], ["O", 0.1101, 0.7624, 0.901], ["Sc", 0.5596, 0.3975, 0.875], ["O", 0.1833, 0.0166, 0.7212], ["Sc", 0.8539, 0.8695, 0.7657], ["Sc", 0.5323, 0.7439, 0.794], ["Ga", 0.2295, 0.8722, 0.8673], ["O", 0.0133, 0.0115, 0.9634], ["O", 0.5185, 0.5103, 0.9615], ["O", 0.8184, 0.1644, 0.9598], ["Sc", 0.5001, 0.85, 0.7], ["O", 0.8355, 0.6775, 0.9621], ["O", 0.926, 0.445, 0.8427], ["Ga", 0.0359, 0.3657, 0.7578], ["O", 0.6667, 0.8467, 0.961], ["O", 0.8621, 0.8679, 0.7196], ["Sc", 0.2789, 0.3999, 0.8187], ["O", 0.5023, 0.9992, 0.9606], ["O", 0.3684, 0.2299, 0.7738], ["O", 0.4894, 0.0023, 0.6698], ["O", 0.3219, 0.1664, 0.9625], ["O", 0.9904, 0.4957, 0.9624], ["Sc", 0.4564, 0.742, 0.8754], ["Sc", 0.8415, 0.5469, 0.7561], ["O", 0.418, 0.2275, 0.9015], ["Sc", 0.8882, 0.0662, 0.699], ["O", 0.3161, 0.6442, 0.9615], ["O", 0.1196, 0.0403, 0.9096], ["O", 0.846, 0.6963, 0.6715], ["O", 0.8815, 0.243, 0.7859], ["O", 0.1791, 0.3522, 0.67], ["Ga", 0.1613, 0.176, 0.9403], ["O", 0.6649, 0.6845, 0.7686], ["Ga", 0.6902, 0.6003, 0.9307], ["O", 0.0927, 0.7314, 0.8399], ["Ga", 0.61, 0.0909, 0.8701], ["O", 0.5814, 0.7451, 0.8409], ["O", 0.8225, 0.1788, 0.6706], ["Sc", 0.7558, 0.8038, 0.8709], ["O", 0.4209, 0.9145, 0.8702], ["Sc", 0.0841, 0.9032, 0.8117], ["O", 0.3458, 0.6804, 0.6706], ["O", 0.8973, 0.911, 0.8384], ["Ga", 0.7211, 0.0939, 0.765], ["Sc", 0.1804, 0.1829, 0.7507], ["O", 0.2289, 0.5446, 0.8401], ["O", 0.5108, 0.5144, 0.6705], ["Sc", 0.4865, 0.1684, 0.9364], ["Sc", 0.8232, 0.3487, 0.9329], ["O", 0.4987, 0.6814, 0.7194], ["O", 0.6943, 0.4393, 0.7899], ["O", 0.3574, 0.3665, 0.7244], ["O", 0.2029, 0.3226, 0.9068], ["Sc", 0.9139, 0.5847, 0.8764], ["O", 0.2279, 0.9038, 0.7816], ["O", 0.6564, 0.1476, 0.9121], ["O", 0.7532, 0.1153, 0.8425], ["O", 0.3483, 0.7211, 0.7842], ["Sc", 0.4069, 0.0726, 0.7624], ["Sc", 0.3073, 0.5035, 0.7004], ["O", 0.036, 0.0387, 0.7855], ["O", 0.5388, 0.5768, 0.903], ["O", 0.6105, 0.2554, 0.8536], ["O", 0.3845, 0.3564, 0.8516], ["Sc", 0.2309, 0.1817, 0.8739], ["Ga", 0.704, 0.2241, 0.7013], ["O", 0.6549, 0.3198, 0.9629], ["O", 0.9995, 0.5037, 0.6673], ["O", 0.738, 0.465, 0.91]]}, "structure_after_r2scan": {"lattice_angstrom": [[9.228, 5.328, 0.0], [-9.228, 5.328, 0.0], [0.0, 0.0, 43.363]], "sites_fractional": [["Si", 0.0016, 0.5025, 0.6306], ["Si", 0.1678, 0.837, 0.6319], ["Si", 0.003, 0.0026, 0.6321], ["Si", 0.1688, 0.337, 0.6327], ["Si", 0.3352, 0.6695, 0.6325], ["Si", 0.3347, 0.1677, 0.6314], ["Si", 0.5021, 0.5041, 0.6317], ["Si", 0.6695, 0.8387, 0.633], ["Si", 0.4989, 0.0017, 0.6315], ["Si", 0.6693, 0.3352, 0.632], ["Si", 0.8375, 0.6723, 0.6331], ["Si", 0.8331, 0.172, 0.6321], ["C", 0.1694, 0.6708, 0.6178], ["C", 0.3338, 0.0014, 0.617], ["C", 0.1686, 0.1693, 0.618], ["C", 0.3355, 0.5034, 0.6176], ["C", 0.5022, 0.8363, 0.618], ["C", 0.5021, 0.3365, 0.6179], ["C", 0.6695, 0.6712, 0.6185], ["C", 0.8357, 0.0046, 0.6184], ["C", 0.6663, 0.1683, 0.6175], ["C", 0.8337, 0.5035, 0.6179], ["C", 0.0019, 0.836, 0.6175], ["C", 0.0009, 0.3348, 0.6174], ["Si", 0.1674, 0.6676, 0.5741], ["Si", 0.3331, 0.9998, 0.5738], ["Si", 0.1668, 0.167, 0.5742], ["Si", 0.3336, 0.5005, 0.5742], ["Si", 0.5004, 0.8336, 0.5742], ["Si", 0.5003, 0.3339, 0.5741], ["Si", 0.6672, 0.6675, 0.5744], ["Si", 0.8337, 0.0008, 0.5744], ["Si", 0.6666, 0.1668, 0.5739], ["Si", 0.8329, 0.5007, 0.5742], ["Si", 0.0002, 0.8335, 0.574], ["Si", 0.0001, 0.3329, 0.574], ["C", 0.1667, 0.5, 0.5595], ["C", 0.3333, 0.8333, 0.5595], ["C", 0.1667, 1.0, 0.5595], ["C", 0.3333, 0.3333, 0.5595], ["C", 0.5, 0.6667, 0.5595], ["C", 0.5, 0.1667, 0.5595], ["C", 0.6667, 0.5, 0.5595], ["C", 0.8333, 0.8333, 0.5595], ["C", 0.6667, 1.0, 0.5595], ["C", 0.8333, 0.3333, 0.5595], ["C", 0.0, 0.6667, 0.5595], ["C", 0.0, 0.1667, 0.5595], ["Si", 0.1667, 0.5, 0.5158], ["Si", 0.3333, 0.8333, 0.5158], ["Si", 0.1667, 1.0, 0.5158], ["Si", 0.3333, 0.3333, 0.5158], ["Si", 0.5, 0.6667, 0.5158], ["Si", 0.5, 0.1667, 0.5158], ["Si", 0.6667, 0.5, 0.5158], ["Si", 0.8333, 0.8333, 0.5158], ["Si", 0.6667, 1.0, 0.5158], ["Si", 0.8333, 0.3333, 0.5158], ["Si", 0.0, 0.6667, 0.5158], ["Si", 0.0, 0.1667, 0.5158], ["C", 0.1667, 0.6667, 0.5013], ["C", 0.3333, 0.0, 0.5013], ["C", 0.1667, 0.1667, 0.5013], ["C", 0.3333, 0.5, 0.5013], ["C", 0.5, 0.8333, 0.5013], ["C", 0.5, 0.3333, 0.5013], ["C", 0.6667, 0.6667, 0.5013], ["C", 0.8333, 0.0, 0.5013], ["C", 0.6667, 0.1667, 0.5013], ["C", 0.8333, 0.5, 0.5013], ["C", 0.0, 0.8333, 0.5013], ["C", 0.0, 0.3333, 0.5013], ["Si", 0.1667, 0.6667, 0.4578], ["Si", 0.3333, 0.0, 0.4578], ["Si", 0.1667, 0.1667, 0.4578], ["Si", 0.3333, 0.5, 0.4578], ["Si", 0.5, 0.8333, 0.4578], ["Si", 0.5, 0.3333, 0.4578], ["Si", 0.6667, 0.6667, 0.4578], ["Si", 0.8333, 0.0, 0.4578], ["Si", 0.6667, 0.1667, 0.4578], ["Si", 0.8333, 0.5, 0.4578], ["Si", 0.0, 0.8333, 0.4578], ["Si", 0.0, 0.3333, 0.4578], ["C", 1.0, 0.5, 0.4434], ["C", 0.1667, 0.8333, 0.4434], ["C", 0.0, 0.0, 0.4434], ["C", 0.1667, 0.3333, 0.4434], ["C", 0.3333, 0.6667, 0.4434], ["C", 0.3333, 0.1667, 0.4434], ["C", 0.5, 0.5, 0.4434], ["C", 0.6667, 0.8333, 0.4434], ["C", 0.5, 1.0, 0.4434], ["C", 0.6667, 0.3333, 0.4434], ["C", 0.8333, 0.6667, 0.4434], ["C", 0.8333, 0.1667, 0.4434], ["Si", 1.0, 0.5, 0.3997], ["Si", 0.1667, 0.8333, 0.3997], ["Si", 0.0, 0.0, 0.3997], ["Si", 0.1667, 0.3333, 0.3997], ["Si", 0.3333, 0.6667, 0.3997], ["Si", 0.3333, 0.1667, 0.3997], ["Si", 0.5, 0.5, 0.3997], ["Si", 0.6667, 0.8333, 0.3997], ["Si", 0.5, 1.0, 0.3997], ["Si", 0.6667, 0.3333, 0.3997], ["Si", 0.8333, 0.6667, 0.3997], ["Si", 0.8333, 0.1667, 0.3997], ["C", 0.1667, 0.6667, 0.3852], ["C", 0.3333, 0.0, 0.3852], ["C", 0.1667, 0.1667, 0.3852], ["C", 0.3333, 0.5, 0.3852], ["C", 0.5, 0.8333, 0.3852], ["C", 0.5, 0.3333, 0.3852], ["C", 0.6667, 0.6667, 0.3852], ["C", 0.8333, 0.0, 0.3852], ["C", 0.6667, 0.1667, 0.3852], ["C", 0.8333, 0.5, 0.3852], ["C", 0.0, 0.8333, 0.3852], ["C", 0.0, 0.3333, 0.3852], ["H", 0.1667, 0.6667, 0.3605], ["H", 0.3333, 0.0, 0.3605], ["H", 0.1667, 0.1667, 0.3605], ["H", 0.3333, 0.5, 0.3605], ["H", 0.5, 0.8333, 0.3605], ["H", 0.5, 0.3333, 0.3605], ["H", 0.6667, 0.6667, 0.3605], ["H", 0.8333, 0.0, 0.3605], ["H", 0.6667, 0.1667, 0.3605], ["H", 0.8333, 0.5, 0.3605], ["H", 0.0, 0.8333, 0.3605], ["H", 0.0, 0.3333, 0.3605], ["Si", 0.996, 0.4957, 0.0003], ["Si", 0.163, 0.8264, 0.9992], ["Si", 0.9984, 0.9982, 0.0011], ["Si", 0.1685, 0.3313, 0.0012], ["Si", 0.3297, 0.6599, 0.9994], ["Si", 0.3286, 0.1632, 0.0008], ["Si", 0.5031, 0.4991, 0.9998], ["Si", 0.665, 0.8325, 0.9988], ["Si", 0.4974, 0.9943, 0.9992], ["Si", 0.6621, 0.3271, 0.0009], ["Si", 0.8308, 0.6648, 0.9998], ["Si", 0.8302, 0.1624, 0.9985], ["C", 0.1642, 0.6619, 0.0143], ["C", 0.3308, 0.9959, 0.0133], ["C", 0.1646, 0.1639, 0.0156], ["C", 0.3352, 0.4981, 0.0145], ["C", 0.4964, 0.8287, 0.0136], ["C", 0.4973, 0.33, 0.0145], ["C", 0.6663, 0.6666, 0.0142], ["C", 0.8315, 0.9983, 0.014], ["C", 0.6644, 0.1617, 0.0144], ["C", 0.8297, 0.4967, 0.0141], ["C", 0.9987, 0.8304, 0.0142], ["C", 0.9982, 0.3295, 0.0135], ["Si", 0.1663, 0.6659, 0.0579], ["Si", 0.3329, 0.999, 0.0576], ["Si", 0.1663, 0.1662, 0.0586], ["Si", 0.3341, 0.5001, 0.058], ["Si", 0.4992, 0.8324, 0.0575], ["Si", 0.4994, 0.3329, 0.0581], ["Si", 0.6665, 0.667, 0.0578], ["Si", 0.8327, 0.9999, 0.0577], ["Si", 0.6663, 0.1654, 0.0579], ["Si", 0.8326, 0.4995, 0.0579], ["Si", 0.9997, 0.8326, 0.0579], ["Si", 0.9992, 0.3322, 0.0577], ["C", 0.1667, 0.5, 0.0725], ["C", 0.3333, 0.8333, 0.0725], ["C", 0.1667, 1.0, 0.0725], ["C", 0.3333, 0.3333, 0.0725], ["C", 0.5, 0.6667, 0.0725], ["C", 0.5, 0.1667, 0.0725], ["C", 0.6667, 0.5, 0.0725], ["C", 0.8333, 0.8333, 0.0725], ["C", 0.6667, 1.0, 0.0725], ["C", 0.8333, 0.3333, 0.0725], ["C", 0.0, 0.6667, 0.0725], ["C", 0.0, 0.1667, 0.0725], ["Si", 0.1667, 0.5, 0.1161], ["Si", 0.3333, 0.8333, 0.1161], ["Si", 0.1667, 1.0, 0.1161], ["Si", 0.3333, 0.3333, 0.1161], ["Si", 0.5, 0.6667, 0.1161], ["Si", 0.5, 0.1667, 0.1161], ["Si", 0.6667, 0.5, 0.1161], ["Si", 0.8333, 0.8333, 0.1161], ["Si", 0.6667, 1.0, 0.1161], ["Si", 0.8333, 0.3333, 0.1161], ["Si", 0.0, 0.6667, 0.1161], ["Si", 0.0, 0.1667, 0.1161], ["C", 0.1667, 0.6667, 0.1307], ["C", 0.3333, 0.0, 0.1307], ["C", 0.1667, 0.1667, 0.1307], ["C", 0.3333, 0.5, 0.1307], ["C", 0.5, 0.8333, 0.1307], ["C", 0.5, 0.3333, 0.1307], ["C", 0.6667, 0.6667, 0.1307], ["C", 0.8333, 0.0, 0.1307], ["C", 0.6667, 0.1667, 0.1307], ["C", 0.8333, 0.5, 0.1307], ["C", 0.0, 0.8333, 0.1307], ["C", 0.0, 0.3333, 0.1307], ["Si", 0.1667, 0.6667, 0.1742], ["Si", 0.3333, 0.0, 0.1742], ["Si", 0.1667, 0.1667, 0.1742], ["Si", 0.3333, 0.5, 0.1742], ["Si", 0.5, 0.8333, 0.1742], ["Si", 0.5, 0.3333, 0.1742], ["Si", 0.6667, 0.6667, 0.1742], ["Si", 0.8333, 0.0, 0.1742], ["Si", 0.6667, 0.1667, 0.1742], ["Si", 0.8333, 0.5, 0.1742], ["Si", 0.0, 0.8333, 0.1742], ["Si", 0.0, 0.3333, 0.1742], ["C", 1.0, 0.5, 0.1886], ["C", 0.1667, 0.8333, 0.1886], ["C", 0.0, 0.0, 0.1886], ["C", 0.1667, 0.3333, 0.1886], ["C", 0.3333, 0.6667, 0.1886], ["C", 0.3333, 0.1667, 0.1886], ["C", 0.5, 0.5, 0.1886], ["C", 0.6667, 0.8333, 0.1886], ["C", 0.5, 1.0, 0.1886], ["C", 0.6667, 0.3333, 0.1886], ["C", 0.8333, 0.6667, 0.1886], ["C", 0.8333, 0.1667, 0.1886], ["Si", 1.0, 0.5, 0.2323], ["Si", 0.1667, 0.8333, 0.2323], ["Si", 0.0, 0.0, 0.2323], ["Si", 0.1667, 0.3333, 0.2323], ["Si", 0.3333, 0.6667, 0.2323], ["Si", 0.3333, 0.1667, 0.2323], ["Si", 0.5, 0.5, 0.2323], ["Si", 0.6667, 0.8333, 0.2323], ["Si", 0.5, 1.0, 0.2323], ["Si", 0.6667, 0.3333, 0.2323], ["Si", 0.8333, 0.6667, 0.2323], ["Si", 0.8333, 0.1667, 0.2323], ["C", 0.1667, 0.6667, 0.2468], ["C", 0.3333, 0.0, 0.2468], ["C", 0.1667, 0.1667, 0.2468], ["C", 0.3333, 0.5, 0.2468], ["C", 0.5, 0.8333, 0.2468], ["C", 0.5, 0.3333, 0.2468], ["C", 0.6667, 0.6667, 0.2468], ["C", 0.8333, 0.0, 0.2468], ["C", 0.6667, 0.1667, 0.2468], ["C", 0.8333, 0.5, 0.2468], ["C", 0.0, 0.8333, 0.2468], ["C", 0.0, 0.3333, 0.2468], ["H", 0.1667, 0.6667, 0.2715], ["H", 0.3333, 0.0, 0.2715], ["H", 0.1667, 0.1667, 0.2715], ["H", 0.3333, 0.5, 0.2715], ["H", 0.5, 0.8333, 0.2715], ["H", 0.5, 0.3333, 0.2715], ["H", 0.6667, 0.6667, 0.2715], ["H", 0.8333, 0.0, 0.2715], ["H", 0.6667, 0.1667, 0.2715], ["H", 0.8333, 0.5, 0.2715], ["H", 0.0, 0.8333, 0.2715], ["H", 0.0, 0.3333, 0.2715], ["O", 0.0001, 0.9968, 0.6701], ["Sc", 0.1502, 0.6356, 0.9334], ["O", 0.1859, 0.3305, 0.9636], ["O", 0.4734, 0.5119, 0.8022], ["O", 0.7324, 0.5815, 0.855], ["Sc", 0.9048, 0.0824, 0.8207], ["O", 0.0827, 0.2293, 0.8473], ["O", 0.1518, 0.8073, 0.9613], ["O", 0.6718, 0.8454, 0.6715], ["Sc", 0.1122, 0.3996, 0.8777], ["O", 0.8421, 0.7399, 0.9051], ["O", 0.3569, 0.8787, 0.7254], ["Sc", 0.2122, 0.7222, 0.7563], ["O", 0.6915, 0.0433, 0.7221], ["Ga", 0.0037, 0.5196, 0.7063], ["O", 0.6408, 0.8855, 0.899], ["O", 0.8432, 0.3656, 0.7267], ["Ga", 0.072, 0.5589, 0.8198], ["Ga", 0.6588, 0.984, 0.9374], ["O", 0.0014, 0.1864, 0.7315], ["O", 0.1512, 0.5101, 0.7273], ["O", 0.1792, 0.3371, 0.7778], ["Sc", 0.4965, 0.4307, 0.7617], ["O", 0.7264, 0.9348, 0.7848], ["Ga", 0.3307, 0.0049, 0.6951], ["O", 0.9043, 0.7153, 0.7873], ["O", 0.3464, 0.164, 0.6692], ["Sc", 0.0121, 0.8465, 0.9329], ["O", 0.6556, 0.4951, 0.7257], ["Sc", 0.7069, 0.5959, 0.8102], ["O", 0.0058, 0.6806, 0.7244], ["O", 0.2093, 0.0038, 0.8483], ["Sc", 0.3539, 0.4952, 0.9323], ["O", 0.0275, 0.5301, 0.7781], ["Sc", 0.4969, 0.3326, 0.6961], ["O", 0.5096, 0.1682, 0.7184], ["O", 0.9851, 0.4548, 0.9027], ["Sc", 0.7264, 0.2704, 0.8166], ["O", 0.5825, 0.1105, 0.7838], ["O", 0.2768, 0.5936, 0.9024], ["O", 0.1697, 0.8521, 0.6704], ["Sc", 0.6741, 0.6737, 0.7008], ["O", 0.6652, 0.3267, 0.6702], ["Ga", 0.0185, 0.8454, 0.6976], ["O", 0.1055, 0.7527, 0.9012], ["Sc", 0.5502, 0.3866, 0.8748], ["O", 0.1804, 0.0055, 0.721], ["Sc", 0.8496, 0.8574, 0.7656], ["Sc", 0.5299, 0.7329, 0.7954], ["Ga", 0.2228, 0.8599, 0.8675], ["O", 0.0108, 0.006, 0.9633], ["O", 0.5159, 0.5044, 0.9616], ["O", 0.8176, 0.1601, 0.9599], ["Sc", 0.4977, 0.8411, 0.6994], ["O", 0.8327, 0.6726, 0.9619], ["O", 0.9027, 0.4367, 0.8413], ["Ga", 0.0328, 0.3527, 0.758], ["O", 0.6652, 0.8422, 0.9613], ["O", 0.8587, 0.8563, 0.7196], ["Sc", 0.2719, 0.3924, 0.8189], ["O", 0.5001, 0.9945, 0.9607], ["O", 0.3647, 0.2166, 0.7728], ["O", 0.4888, 0.997, 0.6698], ["O", 0.3205, 0.1614, 0.9625], ["O", 0.9873, 0.4899, 0.9622], ["Sc", 0.4558, 0.7382, 0.8779], ["Sc", 0.8371, 0.533, 0.7548], ["O", 0.4122, 0.217, 0.9014], ["Sc", 0.8829, 0.0542, 0.6985], ["O", 0.3138, 0.6394, 0.9615], ["O", 0.1149, 0.031, 0.9098], ["O", 0.8452, 0.6904, 0.6712], ["O", 0.8764, 0.2313, 0.7857], ["O", 0.1767, 0.346, 0.6698], ["Ga", 0.1593, 0.1681, 0.9406], ["O", 0.6608, 0.673, 0.7696], ["Ga", 0.6867, 0.5908, 0.9307], ["O", 0.0844, 0.7193, 0.8403], ["Ga", 0.6034, 0.0834, 0.8702], ["O", 0.5703, 0.7379, 0.8423], ["O", 0.8207, 0.1715, 0.6705], ["Sc", 0.7478, 0.7885, 0.8705], ["O", 0.415, 0.9068, 0.8721], ["Sc", 0.0805, 0.8902, 0.811], ["O", 0.3445, 0.6737, 0.6704], ["O", 0.8875, 0.8963, 0.8378], ["Ga", 0.7181, 0.0821, 0.7644], ["Sc", 0.1763, 0.17, 0.7502], ["O", 0.2096, 0.5267, 0.8397], ["O", 0.5082, 0.5063, 0.6703], ["Sc", 0.4841, 0.1624, 0.9365], ["Sc", 0.8201, 0.3406, 0.933], ["O", 0.4988, 0.6736, 0.7188], ["O", 0.6884, 0.4237, 0.7885], ["O", 0.3533, 0.3569, 0.7243], ["O", 0.2003, 0.3126, 0.9072], ["Sc", 0.9044, 0.5753, 0.8766], ["O", 0.2239, 0.8885, 0.7815], ["O", 0.6533, 0.1407, 0.912], ["O", 0.7455, 0.1042, 0.8426], ["O", 0.3474, 0.7048, 0.7829], ["Sc", 0.4005, 0.0575, 0.7614], ["Sc", 0.3063, 0.4953, 0.6998], ["O", 0.0321, 0.0254, 0.7853], ["O", 0.5349, 0.5693, 0.9033], ["O", 0.597, 0.2415, 0.8527], ["O", 0.374, 0.3475, 0.8524], ["Sc", 0.2222, 0.1683, 0.8736], ["Ga", 0.6987, 0.2118, 0.7003], ["O", 0.6527, 0.315, 0.9629], ["O", 0.0007, 0.5008, 0.667], ["O", 0.7305, 0.4531, 0.91]]}, "definitions": "The barrier for holes is the channel's valence edge less the insulator's, and that for electrons is the insulator's conduction edge less the channel's. By our own rule, the glass's valence edge passes over one filled level for every 20 anions, which in oxides usually puts it 0.2 to 0.7 eV under the highest, and with nitrogen can put it further. Its conduction edge passes over up to as many empty levels that are spread over fewer than ten atoms.", "run_times": ["r²SCAN and HSE06 on the channel's crystal (8 atoms): 8 s on 16 vCPUs (Intel Xeon).", "melt, quench and vibrations of the glass with PET-MAD, 6 runs (110 atoms): 2,546 to 2,725 s each on 4 vCPUs (Intel Xeon).", "r²SCAN relaxation of the glass in the DFT code, 6 runs (110 atoms): 106 to 721 s each on 16 vCPUs (AMD EPYC, Intel Xeon).", "levels of the glass in the DFT code, once with HSE06 and twice with dielectric-dependent PBE0, 6 runs (110 atoms): 258 to 551 s each on 16 vCPUs (AMD EPYC, Intel Xeon).", "melt and quench of the insulator on the channel with PET-MAD, 10 runs (280 atoms): 1,276 to 1,896 s each on 16 vCPUs (AMD EPYC).", "r²SCAN relaxation of the stack in the DFT code, 10 runs (376 atoms): 144 to 460 s each on 16 vCPUs (Intel Xeon)."]}